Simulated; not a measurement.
{"material": "amorphous SiO₂/largely crystalline HfO₂ with an oxide layer of 75% Nb and 25% Sn", "family": "dipole layers between amorphous silica and largely crystalline hafnia", "design": {"dopant": "Nb", "codopant": "Sn", "share": 25}, "added_cations_1e14_per_cm2": {"Nb": 5.44, "Sn": 1.81}, "method": "Learned potentials made this structure. NEP89 quenched the two films, and PET-MAD relaxed them, and then, with every mass set to 25 u, melted the middle of the stack at 5000 K, held it at 3200 K for 4.5 ps, cooled it to 1400 K in 9 ps and then to 100 K, and relaxed it. r²SCAN at 500 eV (PAW, Γ point, dipole correction) then relaxed it for up to 12 steps, towards 0.12 eV/Å. Atoms tagged 0 stayed where the potentials put them, and those tagged 2 moved as one body. The undoped stacks' and crystalline oxides' values were calculated beforehand in the DFT code, with the same PAW files. A threshold shift is the vacuum step of a blank, which is the same stack with a layer of HfO₂, less this stack's.", "check_against_measurements": "This method missed its check: for six elements, differences between mean shifts were 0.32 V off, where 0.25 was allowed and predicting no change gives 0.44. That supports a large change's direction, and not its size. The other quantities are unchecked. No measured shift was compared for Nb. No measured shift was compared for Sn.", "limits": "There is no silicon channel, gate metal or fixed charge, and the layer was put at the interface by hand. The potentials have no explicit long-range electrostatics. PET-MAD's energies favour large dipoles more than r²SCAN's do, so it probably exaggerates differences between layers. The slab's free faces can set its gap. The melt's height is fixed by an assumed volume for each oxide, which the added thickness mostly repeats.", "note": "This is one small glass. Its step scatters from glass to glass by 0.6 to 1.2 V, depending on the layer, so only the mean of many is a prediction. A state's shares are as the DFT code divides it among the atoms, and another division would give other shares.", "zero_of_the_shifts": "The blank only adds HfO₂ to HfO₂, which should shift nothing, yet its vacuum step lies 0.26 ± 0.05 V from that of the stack with no layer, for an unknown cause. So the zero of these shifts is unsure by about that much, and those from the blank were mostly more negative than the measured ones. This layer's mean shift is negative from the blank and positive from the stack with no layer, so the calculation doesn't show which way it moves a threshold.", "threshold_shift_of_all_cells_V": {"mean": -0.261, "standard_error": 0.077, "cells": 123, "mean_from_the_stack_with_no_layer": 0.012}, "r2SCAN": {"vacuum_step_hafnia_less_silica_eV": -1.653, "slab_gap_eV": 3.468, "highest_filled_state_shares": {"O": 0.95, "Si": 0.0, "Hf": 0.05, "Sn": 0.0, "Nb": 0.0}, "lowest_empty_state_shares": {"O": 0.42, "Si": 0.01, "Hf": 0.07, "Sn": 0.17, "Nb": 0.34}, "threshold_shift_V": 0.235, "largest_force_left_eV_per_angstrom": 0.104, "dopants": {"Nb": {"effective_coordination_number": 4.73, "oxygen_bond_angstrom": 1.929, "share_of_its_oxygens_on_Si": 0.42, "share_of_its_oxygens_on_Hf": 0.42}, "Sn": {"effective_coordination_number": 4.47, "oxygen_bond_angstrom": 2.0, "share_of_its_oxygens_on_Si": 0.33, "share_of_its_oxygens_on_Hf": 0.33}}, "Si_O_Si_bridges": 40, "oxygens_on_one_Si": 16, "O_O_bonds": 0}, "structure_from_the_learned_potentials": {"cell_angstrom": [10.5, 10.5, 30.0], "elements": "O O O O O O Si O O O O O Si Si O O Si O O Si O O Si Si O O O Si O Si Si O O O O O Si O O O Si O O Si Si Si O Si Si Si Si Si O O Si Si O O O O O Si O O Si O O O O O O O Hf O Hf Hf O Hf Hf Hf O Hf O O O O O O O Hf Hf O Hf Hf O O O O Hf O O O Hf O O O O Hf O O O O O Hf O O O Hf Hf Hf O Hf O O O Hf Hf O O O O O O O O O O Hf Hf O O O Hf O O O Sn O Nb O O Nb O Nb Nb O O Sn O O O O Nb O Nb O O O O O O", "tags": "110111010000111101000011111101010110011010100010111110011111100110000001211121212222122121212111212211212112111221112111122221221122122221211122111111111111111111111111111", "positions_angstrom": [[8.986, 4.205, 11.17], [4.324, 9.684, 13.051], [5.738, 10.232, 6.452], [9.048, 2.905, 16.281], [5.159, 4.401, 13.458], [4.325, 0.794, 10.92], [6.43, 6.566, 7.681], [0.212, 4.183, 13.056], [1.25, 0.537, 7.565], [0.655, 1.933, 5.445], [3.642, 8.702, 6.891], [6.142, 5.999, 9.202], [6.023, 3.066, 13.276], [5.057, 6.726, 10.2], [10.069, 1.3, 9.222], [1.912, 10.097, 13.799], [0.728, 7.141, 8.082], [2.23, 1.778, 9.637], [9.621, 7.134, 5.535], [8.644, 1.46, 8.42], [10.139, 5.967, 7.839], [3.02, 0.403, 5.772], [4.128, 5.468, 12.822], [9.564, 2.07, 17.586], [8.076, 8.256, 11.364], [8.92, 1.627, 12.016], [0.093, 8.993, 11.296], [1.644, 3.796, 13.621], [0.461, 9.756, 5.34], [6.67, 8.641, 12.046], [0.999, 1.764, 8.602], [4.454, 5.654, 11.237], [2.16, 6.698, 7.429], [1.106, 7.363, 9.641], [6.739, 3.053, 11.835], [4.944, 6.432, 6.966], [1.363, 0.512, 5.949], [7.868, 2.368, 9.556], [1.705, 6.532, 17.338], [7.773, 0.113, 8.194], [3.262, 0.5, 9.747], [8.379, 9.39, 6.023], [9.829, 6.601, 12.327], [7.14, 9.61, 7.08], [4.124, 10.233, 6.83], [3.674, 7.267, 7.601], [5.119, 1.714, 13.287], [10.28, 2.947, 6.43], [1.523, 8.475, 10.747], [9.485, 8.19, 12.158], [1.536, 1.033, 14.396], [8.17, 2.775, 11.117], [8.259, 4.848, 13.588], [0.056, 8.493, 7.486], [9.87, 8.713, 6.033], [5.036, 0.419, 12.325], [0.066, 9.488, 18.717], [2.278, 7.887, 12.077], [9.919, 5.559, 15.337], [9.294, 9.076, 13.511], [1.962, 2.228, 13.353], [9.252, 5.818, 6.483], [8.962, 2.128, 6.968], [5.576, 7.972, 11.081], [9.458, 5.02, 12.508], [9.746, 4.379, 5.839], [3.961, 7.389, 9.196], [6.796, 8.162, 7.744], [7.65, 5.815, 6.888], [4.055, 0.388, 8.323], [0.745, 3.134, 7.745], [2.387, 9.678, 10.092], [5.16, 6.731, 23.13], [8.687, 7.0, 21.076], [5.118, 0.635, 18.931], [8.366, 5.761, 19.471], [5.159, 2.847, 24.603], [6.734, 8.502, 20.5], [3.41, 4.143, 24.233], [1.64, 0.213, 19.066], [1.66, 2.848, 24.606], [6.911, 9.394, 24.231], [10.41, 0.364, 22.845], [6.91, 2.894, 22.649], [10.376, 6.571, 19.14], [5.162, 8.099, 24.601], [5.16, 0.04, 24.655], [10.441, 1.114, 14.663], [3.408, 2.892, 22.648], [1.952, 5.699, 19.298], [3.41, 9.394, 24.231], [4.914, 9.756, 20.545], [6.908, 4.143, 24.233], [10.305, 3.034, 20.603], [5.203, 7.181, 21.03], [9.184, 2.948, 18.888], [3.41, 0.366, 22.842], [6.667, 3.786, 16.824], [8.658, 6.73, 23.131], [10.413, 8.144, 22.645], [3.381, 7.138, 19.006], [8.705, 1.698, 21.059], [10.41, 9.391, 24.232], [1.499, 1.641, 20.794], [3.411, 5.616, 22.844], [1.7, 6.931, 20.987], [6.584, 4.694, 19.451], [1.66, 6.73, 23.129], [5.138, 2.03, 20.83], [6.994, 6.046, 15.546], [8.739, 4.316, 20.89], [8.66, 8.098, 24.602], [8.66, 0.04, 24.66], [7.168, 2.891, 20.427], [3.781, 4.548, 19.399], [1.519, 4.194, 20.675], [10.411, 2.891, 22.651], [8.45, 9.27, 18.076], [10.41, 8.267, 20.489], [3.218, 2.951, 20.499], [2.102, 7.924, 15.319], [5.161, 1.48, 23.131], [3.411, 8.143, 22.646], [1.66, 5.289, 24.656], [5.16, 5.29, 24.658], [3.259, 7.907, 17.039], [1.66, 1.48, 23.133], [8.661, 2.849, 24.606], [6.591, 9.787, 18.801], [3.23, 1.723, 18.856], [8.656, 5.289, 24.659], [6.908, 5.616, 22.844], [1.707, 9.459, 20.655], [6.914, 8.144, 22.646], [1.66, 8.098, 24.6], [6.912, 0.368, 22.843], [1.661, 0.039, 24.658], [3.479, 8.331, 20.588], [10.409, 4.144, 24.235], [4.444, 8.733, 15.563], [4.876, 6.586, 16.917], [8.656, 9.326, 20.214], [8.662, 1.481, 23.134], [10.408, 5.616, 22.845], [8.792, 5.396, 17.492], [5.388, 0.961, 16.806], [8.905, 0.501, 13.626], [2.309, 1.359, 15.805], [2.992, 8.494, 13.77], [1.675, 3.941, 15.266], [6.973, 2.992, 14.621], [2.233, 3.032, 16.81], [1.293, 4.11, 18.042], [10.318, 6.464, 16.901], [6.925, 1.786, 16.38], [7.494, 0.604, 15.0], [6.582, 1.998, 18.727], [5.257, 4.838, 17.893], [2.67, 4.798, 12.924], [6.626, 8.133, 13.597], [0.61, 1.602, 17.817], [7.394, 7.428, 18.887], [8.149, 4.618, 15.499], [8.55, 0.763, 17.438], [6.086, 7.747, 15.381], [3.195, 9.629, 18.28], [4.203, 6.831, 13.691], [7.131, 8.717, 16.429], [3.926, 3.681, 16.878], [9.602, 8.096, 16.769], [6.542, 10.283, 12.048]]}, "structure_after_r2SCAN": {"cell_angstrom": [10.5, 10.5, 30.0], "elements": "O O O O O O Si O O O O O Si Si O O Si O O Si O O Si Si O O O Si O Si Si O O O O O Si O O O Si O O Si Si Si O Si Si Si Si Si O O Si Si O O O O O Si O O Si O O O O O O O Hf O Hf Hf O Hf Hf Hf O Hf O O O O O O O Hf Hf O Hf Hf O O O O Hf O O O Hf O O O O Hf O O O O O Hf O O O Hf Hf Hf O Hf O O O Hf Hf O O O O O O O O O O Hf Hf O O O Hf O O O Sn O Nb O O Nb O Nb Nb O O Sn O O O O Nb O Nb O O O O O O", "tags": "110111010000111101000011111101010110011010100010111110011111100110000001211121212222122121212111212211212112111221112111122221221122122221211122111111111111111111111111111", "positions_angstrom": [[8.851, 4.369, 10.948], [4.335, 9.744, 12.97], [5.738, 10.232, 6.452], [8.968, 3.003, 15.991], [5.042, 4.449, 13.443], [4.35, 0.845, 10.855], [6.43, 6.566, 7.681], [0.108, 4.295, 12.802], [1.25, 0.537, 7.565], [0.655, 1.933, 5.445], [3.642, 8.702, 6.891], [6.142, 5.999, 9.202], [5.936, 3.17, 13.107], [5.073, 6.765, 10.177], [10.061, 1.315, 9.228], [1.86, 10.222, 13.482], [0.728, 7.141, 8.082], [2.224, 1.788, 9.636], [9.621, 7.134, 5.535], [8.644, 1.46, 8.42], [10.139, 5.967, 7.839], [3.02, 0.403, 5.772], [4.055, 5.553, 12.798], [9.44, 2.147, 17.28], [8.07, 8.39, 11.124], [8.791, 1.834, 11.899], [0.107, 9.106, 11.184], [1.511, 3.894, 13.426], [0.461, 9.756, 5.34], [6.691, 8.719, 11.886], [0.999, 1.764, 8.602], [4.483, 5.735, 11.25], [2.16, 6.698, 7.429], [1.098, 7.361, 9.636], [6.586, 3.223, 11.639], [4.944, 6.432, 6.966], [1.363, 0.512, 5.949], [7.807, 2.43, 9.436], [1.595, 6.531, 17.042], [7.773, 0.113, 8.194], [3.262, 0.522, 9.723], [8.379, 9.39, 6.023], [9.771, 6.725, 12.14], [7.14, 9.61, 7.08], [4.124, 10.233, 6.83], [3.674, 7.267, 7.601], [5.081, 1.792, 13.186], [10.28, 2.947, 6.43], [1.524, 8.51, 10.69], [9.447, 8.311, 11.972], [1.424, 1.126, 14.124], [8.042, 2.941, 10.962], [8.14, 4.99, 13.344], [0.056, 8.493, 7.486], [9.87, 8.713, 6.033], [5.043, 0.478, 12.256], [-0.084, 9.565, 18.427], [2.27, 7.901, 12.008], [9.812, 5.671, 15.038], [9.178, 9.19, 13.31], [1.837, 2.34, 13.101], [9.252, 5.818, 6.483], [8.962, 2.128, 6.968], [5.568, 8.089, 10.946], [9.36, 5.157, 12.287], [9.746, 4.379, 5.839], [3.961, 7.389, 9.196], [6.796, 8.162, 7.744], [7.65, 5.815, 6.888], [4.055, 0.388, 8.323], [0.745, 3.134, 7.745], [2.417, 9.686, 10.047], [4.973, 6.874, 22.819], [8.519, 7.118, 20.76], [4.955, 0.727, 18.644], [8.219, 5.878, 19.146], [4.972, 2.99, 24.292], [6.555, 8.615, 20.184], [3.223, 4.286, 23.922], [1.468, 0.302, 18.782], [1.473, 2.991, 24.294], [6.724, 9.537, 23.92], [10.223, 0.507, 22.534], [6.723, 3.036, 22.338], [10.235, 6.674, 18.831], [4.975, 8.242, 24.29], [4.973, 0.182, 24.344], [10.336, 1.16, 14.41], [3.221, 3.035, 22.337], [1.791, 5.787, 19.034], [3.223, 9.536, 23.92], [4.757, 9.886, 20.274], [6.721, 4.286, 23.922], [10.155, 3.169, 20.29], [5.024, 7.309, 20.721], [9.056, 3.009, 18.585], [3.223, 0.508, 22.53], [6.522, 3.836, 16.547], [8.471, 6.872, 22.82], [10.226, 8.287, 22.333], [3.21, 7.214, 18.755], [8.532, 1.833, 20.758], [10.223, 9.534, 23.921], [1.314, 1.76, 20.465], [3.224, 5.759, 22.533], [1.516, 7.064, 20.689], [6.443, 4.789, 19.121], [1.472, 6.872, 22.818], [4.956, 2.156, 20.525], [6.854, 6.093, 15.354], [8.577, 4.438, 20.56], [8.473, 8.241, 24.291], [8.472, 0.183, 24.349], [7.004, 3.006, 20.125], [3.653, 4.636, 19.118], [1.376, 4.323, 20.443], [10.224, 3.034, 22.34], [8.287, 9.359, 17.758], [10.242, 8.376, 20.185], [3.045, 3.055, 20.185], [1.905, 8.152, 15.168], [4.974, 1.623, 22.819], [3.224, 8.286, 22.335], [1.473, 5.432, 24.345], [4.972, 5.432, 24.346], [3.107, 7.982, 16.821], [1.473, 1.622, 22.821], [8.474, 2.992, 24.294], [6.41, 9.871, 18.484], [3.06, 1.819, 18.532], [8.469, 5.432, 24.348], [6.722, 5.758, 22.532], [1.523, 9.593, 20.391], [6.726, 8.287, 22.334], [1.472, 8.241, 24.289], [6.725, 0.51, 22.532], [1.474, 0.182, 24.347], [3.301, 8.473, 20.284], [10.222, 4.286, 23.924], [4.304, 8.82, 15.393], [4.705, 6.641, 16.668], [8.479, 9.436, 19.887], [8.475, 1.624, 22.823], [10.221, 5.759, 22.534], [8.704, 5.463, 17.191], [5.203, 1.048, 16.52], [8.753, 0.606, 13.41], [2.208, 1.413, 15.536], [2.921, 8.635, 13.659], [1.484, 3.972, 15.073], [6.982, 3.058, 14.368], [2.11, 3.05, 16.587], [1.179, 4.105, 17.862], [10.208, 6.571, 16.593], [6.761, 1.849, 16.141], [7.353, 0.658, 14.786], [6.428, 2.067, 18.442], [5.109, 4.899, 17.586], [2.576, 4.929, 12.835], [6.617, 8.114, 13.388], [0.472, 1.643, 17.476], [7.227, 7.52, 18.574], [8.049, 4.694, 15.248], [8.408, 0.856, 17.165], [5.93, 7.767, 15.123], [3.053, 9.697, 18.083], [4.146, 6.906, 13.684], [6.969, 8.768, 16.153], [3.798, 3.74, 16.592], [9.472, 8.196, 16.474], [6.568, 10.368, 11.992]]}, "run_times": ["melt and quench of 2 cells with the learned potential PET-MAD, 64 runs (171 atoms): 3,361 to 6,929 s each on 4 vCPUs (AMD EPYC, Intel Xeon).", "r²SCAN relaxation, 128 runs (171 atoms): 155 to 892 s each on 16 vCPUs (AMD EPYC, Intel Xeon).", "HSE06 single point, 4 runs (171 atoms): 633 to 824 s each on 16 vCPUs (AMD EPYC, Intel Xeon)."]}